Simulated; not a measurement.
{"formula": "TiO", "space_group": "C2/m", "property": "Raman spectrum", "method": {"name": "harmonic modes at Γ, from force constants by displacements in r²SCAN+U", "program": "The DFT code, with our own scripts for the modes and their symmetries", "known_error": "In our tests on 11 magnets with a gap, ten of them with a U, half of 62 measured Raman lines were met within 1.2%, and nine in ten within 3.8%."}, "notes": ["Only a few kinds of bond are examined in naming a mode's motion, so it may also stretch others.", "Scattering by magnons is left out.", "The k-points can move a metal's low modes far: in our tests a denser mesh raised one by half in one metal, and made a large imaginary one real in another.", "The remaining notes are on the crystal's structure and ground state.", "A real form can lie above another if it is made at high pressure or temperature. DFT can also misrank two forms, as r²SCAN puts rutile above anatase, and hcp Co above bcc.", "r²SCAN+U can choose the wrong magnetic order, or give one to a crystal that really has none.", "A U can give moments to a compound with one d electron that really has none, as it does the metal SrVO₃, and VO₂, whose ions really pair."], "caution": "The crystal's structure or ground state is in some doubt; see the notes after the results.", "structure": {"cell": {"a": 9.487, "b": 4.188, "c": 5.884, "beta": 107.88}, "sites": [["Ti", "2a", 0, 0, 0], ["Ti", "4i", 0.3375, 0, 0.6697], ["Ti", "4i", 0.3565, 0, 0.1693], ["O", "2d", 0, 0.5, 0.5], ["O", "4i", 0.1753, 0, 0.3234], ["O", "4i", 0.1778, 0, 0.8497]], "relaxed_in": "r²SCAN+U (U = 1.4 eV on Ti)", "starting_structure": "a measured one from the Crystallography Open Database"}, "values": {"lines_allowed_by_symmetry": 12, "strongest_line_cm-1": null, "strongest_line_percent_of_area": null, "strongest_line_efficiency_1e-9_per_cm_per_sr": null, "total_efficiency_1e-9_per_cm_per_sr": null, "lines": [{"frequency_cm-1": 209, "symmetry": "Ag", "kinetic_energy_and_motion": "Ti 94%"}, {"frequency_cm-1": 219, "symmetry": "Bg", "kinetic_energy_and_motion": "Ti 89%"}, {"frequency_cm-1": 229, "symmetry": "Ag", "kinetic_energy_and_motion": "Ti 96%"}, {"frequency_cm-1": 255, "symmetry": "Bg", "kinetic_energy_and_motion": "Ti 93%"}, {"frequency_cm-1": 274, "symmetry": "Ag", "kinetic_energy_and_motion": "Ti 84%, O 16%"}, {"frequency_cm-1": 380, "symmetry": "Ag", "kinetic_energy_and_motion": "Ti 81%, O 19%"}, {"frequency_cm-1": 400, "symmetry": "Ag", "kinetic_energy_and_motion": "O 81%, Ti 19%"}, {"frequency_cm-1": 451, "symmetry": "Ag", "kinetic_energy_and_motion": "O 89%; stretches Ti–O"}, {"frequency_cm-1": 454, "symmetry": "Bg", "kinetic_energy_and_motion": "O 91%; stretches Ti–O"}, {"frequency_cm-1": 457, "symmetry": "Ag", "kinetic_energy_and_motion": "O 94%; stretches Ti–O"}, {"frequency_cm-1": 508, "symmetry": "Ag", "kinetic_energy_and_motion": "O 91%; stretches Ti–O"}, {"frequency_cm-1": 516, "symmetry": "Bg", "kinetic_energy_and_motion": "O 91%; stretches Ti–O"}], "optical_modes_by_where_symmetry_allows_them": {"Raman": "8Ag + 4Bg", "infrared": "5Au + 10Bu"}}, "ground_state": {"method": "r²SCAN+U", "program": "dft", "energy_above_hull_meV_per_atom": 19, "magnetic_order": "antiferromagnetic"}, "notes_on_the_results": {"notes": ["The lines' areas aren't calculated. The DFT code gives a magnet's only in a GGA, and in PBEsol without a U this one has no gap, or almost none.", "A separate calculation of its harmonic spectrum, by frozen waves, found no imaginary mode at its own wavevectors.", "The remaining notes are on the crystal's structure and ground state.", "Another structure of this formula, one from the Materials Project in space group P-62m, lies 6 meV per atom below the crystal.", "The lowest calculated mixture of competing phases rests on the fitted energy of Ti, with which that metal's compounds are usually off by 0.1 eV for each of its atoms, and seldom by over 0.3. Alloys and other metal-rich compounds of Ti are left out in r²SCAN+U, and one of them might lower the mixture."]}, "run_times": {"this_property": ["r²SCAN+U finite-difference Γ-point phonons with their ground state (20 atoms, 432 k-points, spin-polarised): 1.7 h on 16 vCPUs (AMD EPYC).", "PBEsol single point (20 atoms, 48 k-points, spin-polarised): 12 s on 4 vCPUs (AMD EPYC).", "Together these used 27 vCPU-hours."]}}